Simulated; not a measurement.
{"formula": "BaSi2O5", "space_group": "Pnma", "property": "point defect", "of": {"defect": "La on Ba's site"}, "method": {"name": "HSE06 supercell at one k-point, with the atoms held where r²SCAN left them after a search in PBEsol, and corrected for its size", "program": "VASP 6.6.1, with our DFT code for the band gap and the permittivities, and pydefect 0.10.1 for the correction", "known_error": "Twenty donors' levels were 0.13 eV from measured ones on average, but the eight deeper than 0.1 eV were 0.3 off and the worst 1.2."}, "notes": ["Charges from +1 to −1 were calculated, in a supercell of 128 atoms whose images lie 12.0 Å apart. There, at one mean-value k-point, away from Γ, VASP relaxed ten defect structures with PBEsol, and then, with r²SCAN, the best at each charge that the defect held. A relaxation stops, often at its first step in the second functional, once it is predicted to gain under 4 meV more in the first or 8 meV in the second, and that gain is counted. One that runs out of steps may have up to 50 meV left. The size correction (after Kumagai and Oba) uses a static permittivity of 6.4 to 8.4 by axis.", "Only the nearest neighbours are listed, so longer bonds may be left out.", "The remaining notes are on the crystal's structure and ground state.", "The gap in r²SCAN is typically 20 to 30% too narrow, by our tests."], "caution": "Some of these results are doubtful; see the notes after them.", "structure": {"cell": {"a": 13.56, "b": 7.699, "c": 4.632}, "sites": [["Ba", "4c", 0.0437, 0.25, 0.2155], ["Si", "8d", 0.1834, 0.5481, 0.6378], ["O", "4c", 0.3383, 0.25, 0.0446], ["O", "8d", 0.0865, 0.0374, 0.7618], ["O", "8d", 0.219, 0.0541, 0.3458]], "relaxed_in": "r²SCAN", "starting_structure": "a measured one from the Crystallography Open Database"}, "values": {"host_band_gap_eV": 6.6, "stable_charges": null, "transition_levels": [{"charges": "+1/0", "above_valence_band_eV": null, "below_conduction_band_eV": null}]}, "ground_state": {"method": "r²SCAN", "program": "our DFT code", "energy_above_hull_meV_per_atom": 0, "magnetic_order": "none"}, "notes_on_the_results": {"notes": ["VASP then ran HSE06 on two of the defect's structures and on the perfect cell, with the atoms held. Those are the states that were stable in r²SCAN or might become so, and the hybrid hasn't tested any other charge. The valence-band top is the perfect cell's highest level, moved by r²SCAN's step from its k-point to the true top, and the gap of 6.6 eV is HSE06's by our DFT code.", "The study in r²SCAN has these doubts. At a charge of 0 the electron settles on La, whose empty 4f levels r²SCAN puts too low, so that charge's energy and levels aren't settled. The hybrid ran only on its structures, so a level beside a charge of 0 isn't settled here either.", "As the Fermi level rises through the gap, the defect's charge seems to go from +1 to 0. (+1/0) isn't settled: at a charge of 0, the study in r²SCAN, with self-interaction taken out, traps its electron, and the hybrid binds it less than that study does, and by under 0.6 eV if at all, on a structure from that study. It isn't known whether the defect can turn negative.", "Counting from the valence-band top, the study from r²SCAN's energies, in the same gap, has (+1/0) at 4.36 eV. That study's energy at a charge of 0 isn't plain r²SCAN's, whose self-interaction tends to spread a carrier. The trapped electron's energy is taken from its orbital, as calculated in the same structure without that carrier. Not all of that study's levels are settled.", "At a charge of +1, it has 8 O at 2.50 to 2.80 Å, where Ba had 9 O at 2.73 to 3.07 Å (of which 1 O is now 3.56 Å away).", "With self-interaction taken out, the study in r²SCAN traps an electron 2.24 eV from the conduction-band bottom, at a charge of 0. Methods can differ by half an eV or more on such a carrier, even on one structure.", "Where La has a partly filled d or f shell, its levels are less sure, since its structures and spins are r²SCAN's, and a hybrid too can misplace such a shell. At a charge of −1 the extra electrons spread widely from each of the search's usual starting structures that settled in PBEsol, whose conduction band lies too low. So four distorted starting structures were relaxed again at a k-point where that band lies 0.68 eV higher. The lowest structure that kept those electrons localised was relaxed in r²SCAN at the usual k-point, and kept them there too.", "These further numbers aren't settled. A state at a charge of 0 isn't counted, since a carrier is bound less than in r²SCAN with its self-interaction taken out. If it is counted, then by HSE06's own states, at +1 and 0, (+1/0) lies 0.07 eV inside the conduction band.", "No starting structure put a second electron into the first one's distortion, so a state with two may lie lower than any here, which would deepen its level or add one.", "HSE06 often makes so wide a gap too narrow, by a few tenths of an eV or, in the widest, by over 2 eV, so levels may lie further from one edge or both than is given, and one just inside the true gap may be missed."]}, "run_times": {"this_property": ["Our DFT code, r²SCAN single point (32 atoms, 24 k-points): 16 s on 4 vCPUs (AMD EPYC).", "Our DFT code, HSE06 single point with band energies (32 atoms, 18 k-points, bands at 1 k-point): 2.4 min on 16 vCPUs (AMD EPYC).", "Our DFT code, r²SCAN single point with band energies (32 atoms, 48 k-points, bands at 4 k-points): 11 s on 16 vCPUs (AMD EPYC).", "Our DFT code, r²SCAN DFPT Γ-point phonons, permittivity and Born charges with their ground state (32 atoms, 24 k-points, further k-points of its own for the field's response): 73 s on 16 vCPUs (AMD EPYC).", "pydefect, finite-size charge corrections, 17 runs: 2 to 5 s each on 4 vCPUs, summing to 62 s.", "Its runs, timed or not, include those on the perfect crystal, and the semilocal search for the defect's structures."]}}